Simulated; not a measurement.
{"formula": "Ba3MnNb2O9", "space_group": "P-3m1", "property": "electronic permittivity and Born charges", "method": {"name": "HSE06 perturbation theory, with the ions held, on the structure from r²SCAN+U (U = 1.7 eV on Mn), in its magnetic order and averaged over that order's domains", "program": "dft", "known_error": "In our tests of HSE06 on 15 magnetic insulators, beside four in which it gave no value or didn't finish, the electronic permittivity was typically 6% from the measured one, and no crystal's mean error was much over 10%, except in two compounds of Eu, whose values were 20 and 51% too high."}, "notes": ["The indices and the reflectance, at normal incidence, hold well below the gap and above the vibrations, and the polarisability is by Clausius and Mossotti's relation. A single permittivity is a mean over directions, and the single index and the reflectance follow from the mean electronic permittivity. The principal indices are listed lowest first, and the birefringence is their spread.", "Tensors have x along a and y in the plane of a and b, and a Born tensor is that of the atom at its site's listed position, with a row for each direction of the field. An element's sites are numbered in the structure's order.", "The structure's stability wasn't tested in HSE06.", "The remaining notes are on the crystal's structure and ground state.", "In our tests on oxides of divalent Mn or Ni, the gap in r²SCAN with a U was mostly too narrow, by up to 1.8 eV.", "r²SCAN+U can choose the wrong magnetic order, or give one to a crystal that really has none."], "caution": "Some of these results are doubtful; see the notes after them.", "values": {"electronic_permittivity": 4.49, "refractive_index": 2.12, "principal_refractive_indices": [2.102, 2.127, 2.127], "birefringence": 0.025, "reflectance_below_the_gap": 0.129, "electronic_polarisability_Å3_per_formula_unit": 27.1, "electronic_permittivity_tensor": [[4.52, 0, 0], [0, 4.52, 0], [0, 0, 4.42]], "born_charges_e": [{"site": "Ba1", "mean": 2.75, "tensor": [[3.0, 0, 0], [0, 3.0, 0], [0, 0, 2.23]]}, {"site": "Ba2", "mean": 2.78, "tensor": [[2.67, 0, 0], [0, 2.67, 0], [0, 0, 3.01]]}, {"site": "Mn", "mean": 3.02, "tensor": [[2.96, 0, 0], [0, 2.96, 0], [0, 0, 3.14]]}, {"site": "Nb", "mean": 6.82, "tensor": [[7.0, 0, 0], [0, 7.0, 0], [0, 0, 6.46]]}, {"site": "O1", "mean": -3.01, "tensor": [[-1.89, 0, 0], [0, -4.21, -1.69], [0, -1.52, -2.93]]}, {"site": "O2", "mean": -2.66, "tensor": [[-3.08, 0.66, -0.87], [0.66, -2.31, 0.5], [-0.86, 0.5, -2.59]]}]}, "structure": {"cell": {"a": 5.831, "c": 7.169}, "sites": [["Ba", "1a", 0, 0, 0], ["Ba", "2d", "1/3", "2/3", 0.3339], ["Mn", "1b", 0, 0, 0.5], ["Nb", "2d", "1/3", "2/3", 0.8252], ["O", "3e", 0.5, 0, 0], ["O", "6i", 0.1739, 0.8261, 0.6791]], "relaxed_in": "r²SCAN+U (U = 1.7 eV on Mn)", "starting_structure": "a measured one from the Crystallography Open Database"}, "ground_state": {"method": "r²SCAN+U", "program": "dft", "energy_above_hull_meV_per_atom": 0, "magnetic_order": "antiferromagnetic"}, "notes_on_the_results": {"notes": ["The field's k-mesh was a little too coarse. So HSE06's response is corrected by half of the change that PBEsol+U shows from that mesh to a converged one, since HSE06's electronic permittivity changed by about that share in our tests. Uncorrected, the mean electronic permittivity is 4.47."]}, "run_times": {"this_property": ["HSE06 single point (30 atoms, 12 k-points, spin-polarised): 45 s on 16 vCPUs (AMD EPYC).", "HSE06 DFPT permittivity and Born charges with their ground state (30 atoms, 12 k-points, spin-polarised): 25 min on 32 vCPUs (AMD EPYC).", "PBEsol+U single point (30 atoms, 24 k-points, spin-polarised): 26 s on 4 vCPUs (AMD EPYC).", "PBEsol+U single point (30 atoms, 90 k-points, spin-polarised): 20 s on 16 vCPUs (AMD EPYC).", "PBEsol+U single point with band energies, 3 runs (30 atoms, 90 k-points, spin-polarised): from 17 s (bands at 10 k-points) to 33 s (bands at 73 k-points) on 16 vCPUs (AMD EPYC), summing to 76 s.", "PBEsol+U DFPT permittivity and Born charges with their ground state, 2 runs (30 atoms, spin-polarised): 1.8 min (12 k-points) and 7.8 min (36 k-points, 144-point k-mesh for the field's response in a reduced basis) on 16 vCPUs (AMD EPYC).", "Together these used 16 vCPU-hours."]}}